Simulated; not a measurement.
{"step": "AlCpCl2* → AlCl2* + (Cp)*", "abbreviations": {"Cp": "cyclopentadienyl, C5H5"}, "face": "Ni₂Al₃(10-11)", "about": "Part of a network of reactions for the thermal atomic layer deposition of Ni2Al3 on itself. The slab was cut from the crystal at rev-vdW-DF2's lattice (a = 4.023, c = 4.895 Å), and is 8.5 Å thick, with its lowest 56% of atoms held and Al outermost. In rev-vdW-DF2 it had the lowest surface energy of 27 endings of 9 low-index faces that aren't polar, each in its smallest cell, at chemical potentials midway between those of the film's equilibria with its two neighbouring solids. In rev-vdW-DF2's tests of this slab with Cl, CO and an adatom, a finer k-mesh than the energies' moved an energy of adsorption by up to 0.01 eV (0.9%), a wider cell (where the site was the same) by 0.01 eV (0.9%), and more held layers by 0.04 eV (2.9%), where the percentages are of those energies' mean size.", "method": "Plane-wave PAW DFT in our DFT code. rev-vdW-DF2 made the structures and vibrations, from starts that learned potentials proposed, and r²SCAN+rVV10, optB88-vdW and RPBE are single points on those structures. optB88-vdW is close kin to rev-vdW-DF2, so their agreement shows little, and RPBE has no dispersion, so it binds large fragments too weakly. A star marks what is adsorbed. Each fragment is alone in its cell on a clean face, where a film that grows is crowded and rough. Energies are electronic, with no zero-point energy unless they say so. The slab is Al60Ni30, with its lowest 50 atoms held, in a cell of 1.21 nm² by 25 Å, with a dipole correction. Its k-mesh is 2×2 shifted for structures and 3×3 for energies, which are extrapolated from a Gaussian smearing of 0.2 eV. Each energy had a search for lower electronic states. rev-vdW-DF2's also tested for a magnet, and the other methods have spin only where it found one. Wavenumbers are with the slab held still, so by the reduced mass the stretch of a bond to one of its atoms is too low, by up to about half where that atom is much the lighter. Reactants and products are each at their lowest found, and apart, from runs that aren't among those timed here. Free molecules and solids were relaxed in rev-vdW-DF2 too, in cells and meshes of their own, and each method has one cutoff for them and the slab. Atoms count as bonded within 1.22 times the sum of their covalent radii plus 0.1 Å, and hollows of different stacking aren't told apart.", "search": "The learned potential PET-MAD began 32 scans, and refined the lowest, which it also tried at 24 other places. Another learned potential climbed from 32 copies of the lowest tops. DFT tried 3 of the lowest paths, and a lower one may exist. Moves between sites and conformers are taken to be faster than the step. One calculator jumped between all these structures, which is the likely cause of any warning on its trajectory's energy.", "known_errors": ["Against 15 barriers of small molecules on Ru, Rh, Ir and NiAl, derived from measurements (three are those of functionals that match molecular beams, one of them RPBE), the mean absolute error was 0.41 eV (46% of the mean size) in rev-vdW-DF2, 0.50 (55%) in r²SCAN+rVV10, 0.35 (39%) in optB88-vdW and 0.16 (18%) in RPBE. On average rev-vdW-DF2 put the 7 from the gas 0.56 eV (77%) too low, the 5 splittings on the surface 0.29 eV (31%) too low and the 3 recombinations 0.28 eV (22%) too high. In rev-vdW-DF2, 29 differences between them of over 0.2 eV (0.87 on average) were 58% off, and 86% had the right sign. So rev-vdW-DF2 missed our pass mark (0.2 eV and 25%, with differences under 50% off and 85% right in sign). RPBE met it. Trends between faces are barely tested. No measured case had a halogen, a precursor or a large ligand, or was on Mo or a silicide.", "In all 26 whole reactions that were checked against tabulated enthalpies (of metal halides, carbonyls and RuO₄), all four methods put the way from the gaseous precursor to the film too far uphill, by a mean 1.6 to 1.9 eV a molecule (47% to 57% of the mean size). Their spread doesn't show this error, and how it's shared among the steps is unknown.", "A random 162 steps were searched again on PET-MAD alone, about three times as hard and from another seed. In rev-vdW-DF2 its top was over 0.1 eV lower (about 14% of a typical barrier) in 24, and that much higher in 11. Only 10 of the lower ones were converged saddles that lead to the products, and those were at most 0.5 eV lower.", "As a test of the program alone, VASP made r²SCAN+rVV10 single points on the same structures for 1099 steps of smaller fragments without spin. Its barriers differed from our DFT code's by a mean 0.004 eV (0.6% of their mean size), and by at most 0.03."], "outcome": "The top is a saddle that was converged on DFT's forces, with a negative curvature along its mode. DFT relaxations from its two sides gave the structures before and after it. Those could stop at 0.05 eV/Å, so either may be a shelf and no true minimum.", "top_above_the_reactants_eV": {"rev-vdW-DF2": 0.3, "r²SCAN+rVV10": 0.4, "optB88-vdW": 0.3, "RPBE": 0.54, "range": "0.24 eV, 62% of their mean size (0.10 eV without RPBE)"}, "top_above_the_free_molecule_eV": {"rev-vdW-DF2": -2.16, "r²SCAN+rVV10": -2.05, "optB88-vdW": -2.29, "RPBE": -0.92, "range": "1.37 eV, 74% of their mean size (0.24 eV without RPBE)", "signs": "agree"}, "reaction_energy_eV": {"rev-vdW-DF2": -0.28, "r²SCAN+rVV10": -0.15, "optB88-vdW": -0.29, "RPBE": -0.16, "range": "0.14 eV, 64% of their mean size (0.14 eV without RPBE)", "signs": "agree"}, "rates": {"about": "By transition-state theory, at kT/h over the highest in free energy of the top and the two sides, with no tunnelling, diffusion or count of equivalent paths. Where two fragments meet, a constant is per site, and is to be multiplied by both coverages. The adsorbate's atoms vibrate harmonically on a rigid slab, with imaginary modes and those under 50 cm⁻¹ raised to that, which understates the entropy of what is loosely bound.", "°C": [200, 300, 400], "forward": {"rev-vdW-DF2_zero_point_change_to_the_top_eV": -0.07, "rev-vdW-DF2_prefactor_over_the_top_at_300_°C_per_s": "9.0e+10", "log10_rate_constant_per_s": {"rev-vdW-DF2": [8.5, 8.9, 9.2], "r²SCAN+rVV10": [7.4, 8.0, 8.4], "optB88-vdW": [8.5, 8.9, 9.2], "RPBE": [6.0, 6.8, 7.4], "range": [2.5, 2.1, 1.8], "range_without_RPBE": [1.1, 0.9, 0.8]}}, "backward": {"rev-vdW-DF2_zero_point_change_to_the_top_eV": -0.01, "rev-vdW-DF2_prefactor_over_the_top_at_300_°C_per_s": "2.2e+12", "log10_rate_constant_per_s": {"rev-vdW-DF2": [6.3, 7.3, 8.1], "r²SCAN+rVV10": [6.5, 7.5, 8.3], "optB88-vdW": [6.2, 7.2, 8.0], "RPBE": [5.0, 6.3, 7.2], "range": [1.5, 1.2, 1.1], "range_without_RPBE": [0.3, 0.3, 0.3]}}, "from_the_gas": {"about": "Of an ideal gas that is trapped at every collision, and then either leaves or takes this step, on 15 sites a nm².", "collisions_per_site_and_s_at_10_Pa": [6300.0, 5700.0, 5300.0], "log10_chance_per_collision": {"rev-vdW-DF2": [0.0, 0.0, 0.0], "r²SCAN+rVV10": [0.0, 0.0, 0.0], "optB88-vdW": [0.0, 0.0, 0.0], "RPBE": [0.0, 0.0, 0.0], "range": [0.0, 0.0, 0.0], "range_without_RPBE": [0.0, 0.0, 0.0]}}}, "in_rev-vdW-DF2": {"apart": {"AlCpCl2*": "Al to 1 Al; Cl to 1 Al (×2)", "AlCl2*": "Al to 2 Al; Cl to 1 Al", "(Cp)*": "C to 1 Al (×3)"}, "along_the_path": {"before": {"eV_against_the_top_on_the_structures_mesh": -0.17, "parting_Al1–C10_Å": 2.06, "bonded": "Al to 2 Al; C to 1 Al (×3); Cl to 1 Al"}, "top": {"eV_against_the_top_on_the_structures_mesh": 0.0, "parting_Al1–C10_Å": 2.55, "bonded": "Al to 2 Al; C to 1 Al (×3); Cl to 1 Al"}, "after": {"eV_against_the_top_on_the_structures_mesh": -0.52, "parting_Al1–C10_Å": 4.27, "bonded": "Al to 2 Al; C to 1 Al (×2); Cl to 1 Al"}}, "at_the_top": {"bonds_to_the_slab_Å": {"Al1–Al(s)": [2.59, 2.97], "C4–Al(s)": [2.12], "C6–Al(s)": [2.03], "C8–Al(s)": [2.07], "Cl12–Al(s)": [2.38]}, "own_bonds_Å": {"C2–C4": 1.45, "C4–C6": 1.55, "C6–C8": 1.56, "Al1–C10": 2.55, "C2–C10": 1.38, "C8–C10": 1.49, "Al1–Cl12": 2.39, "Al1–Cl13": 2.15}, "bader_charge_e": -2.51, "bader_charges_e": {"Al1": 1.03, "C2": -0.06, "C4": -0.51, "C6": -0.58, "C8": -0.55, "C10": -0.26, "Cl12": -0.88, "Cl13": -0.81}, "work_function_eV": {"clean": 3.87, "with_it": 4.45}, "largest_move_of_a_slab_atom_Å": 0.4, "wavenumbers_cm-1": "35i 59 67 78 88 112 158 169 182 191 251 279 310 364 468 558 564 665 705 788 796 840 889 915 953 983 1004 1015 1065 1142 1204 1231 1311 1441 2878 2934 2953 3038 3078", "structure_Å": "Al1 0.00 0.00 2.35; C2 2.54 1.45 2.96; H3 2.73 0.51 3.49; C4 3.56 2.17 2.21; H5 4.57 2.11 2.65; C6 2.98 3.60 2.02; H7 3.36 4.27 2.81; C8 1.44 3.39 2.17; H9 0.95 4.22 2.72; C10 1.33 2.10 2.92; H11 0.52 1.91 3.64; Cl12 1.40 -1.94 2.40; Cl13 -0.82 -0.18 4.34; Al(s) 1.27 0.75 -0.22; Al(s) -1.37 0.05 0.15; Al(s) 3.91 1.42 0.26; Al(s) 3.41 4.29 0.16; Al(s) 0.64 3.41 0.26; Al(s) 1.98 -1.86 0.09"}}, "notes": ["No barrier was sought between the gas and its adsorbed state."], "run_times": ["a search for a fragment's poses with the learned potential PET-MAD (103 atoms): 1,437 s on 16 vCPUs (Intel Xeon).", "a search for a step's saddles with the learned potential PET-MAD (103 atoms): 2,437 s on 16 vCPUs (Intel Xeon).", "rev-vdW-DF2 search for a saddle and its ends in our DFT code, with the learned potential PET-MAD choosing the steps, 2 runs (103 atoms): 690 to 878 s each on 16 vCPUs (AMD EPYC, Intel Xeon).", "rev-vdW-DF2 relaxation of a slab in our DFT code (90 atoms): 31 s on 16 vCPUs (AMD EPYC).", "rev-vdW-DF2 single point on a slab in our DFT code, with a search for lower electronic states, 3 runs (90 to 103 atoms): 43 to 650 s each on 16 vCPUs (AMD EPYC, Intel Xeon).", "r²SCAN+rVV10 single point on a slab in our DFT code, with a search for lower electronic states, 2 runs (90 to 103 atoms): 135 to 360 s each on 16 vCPUs (AMD EPYC, Intel Xeon).", "optB88-vdW single point on a slab in our DFT code, with a search for lower electronic states, 2 runs (90 to 103 atoms): 32 to 62 s each on 16 vCPUs (AMD EPYC).", "RPBE single point on a slab in our DFT code, with a search for lower electronic states, 2 runs (90 to 103 atoms): 42 to 136 s each on 16 vCPUs (AMD EPYC, Intel Xeon).", "searches for saddles and their ends with a learned potential, and not DFT (103 atoms): 20 s on one shared H100.", "rev-vdW-DF2 force constants of an adsorbate by finite differences in our DFT code, 3 runs (103 atoms): 369 to 626 s each on 16 vCPUs (AMD EPYC)."]}